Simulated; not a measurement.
{"formula": "CdZn7Se8", "space_group": "F-43m", "property": "barrier to an atom's migration", "of": {"atom": "Se", "mechanism": "interstitial", "path": "the easiest"}, "method": {"name": "HSE06 in a supercell, on paths from nudged elastic bands in the learned potential PET-MAD", "program": "The DFT code, with UPET 0.3.1 and ASE 3.30 for the paths", "known_error": "In our tests on 21 barriers of charged defects in insulators, nearly all of them vacancies, HSE06 missed the measured one by 0.16 eV on average and was too low in 17, where r²SCAN missed by 0.13 eV; none of those defects was neutral."}, "notes": ["The barrier is the least energy, above the lowest form of one isolated interstitial, at which the hops that were found join into an endless path. The energy to make the interstitial, its binding to other defects, and zero-point motion are left out.", "The supercell has 64 atoms and repeats every 11.5 Å, with the crystal's lattice held. The supercell is neutral, but its interstitial may pass charge to the crystal's bands, and a real one may be charged. The lattice is r²SCAN's, and HSE06's own could give another barrier.", "The potential's own values, the hops' lengths and the size corrections come from structures that the learned potential PET-MAD relaxed and DFT didn't. The potential was trained on r²SCAN.", "Each energy has its own size correction, for the strain between the defect and its periodic copies, which the potential finds in a cell of 256 atoms.", "HSE06 samples the supercell's whole zone with one special k-point.", "The limiting hop is that of DFT's path, and needn't be the one that sets the potential's own barrier.", "For such a defect a potential can be much farther from DFT than for a simple ion in a salt.", "An element's sites are numbered in the order in which the structure lists them.", "Fixed settings of the search for hops, unless a run says otherwise: BFGS relaxes the defect's forms to 0.015 eV/Å or for 150 steps, whichever comes first. A band starts with 5 to 9 images between its ends, and has springs of 1 eV/Å² and the improved tangent. FIRE moves it to 0.3 eV/Å or for 25 steps, and then, with its top image climbing and looser limits for the others, to 0.04 eV/Å or for 80 steps. A band that passes a resting place is split there. A top image that hasn't settled is then moved on its own, by BFGS. A hop is given up if its ends relax to other places, if over 0.12 eV/Å is left on its top image, or if an atom jumps over 2.2 Å between images. In a larger cell BFGS relaxes each form and saddle to 0.01 eV/Å or for 110 steps, with a saddle kept from moving along its band. Any band still running 120 minutes into the search is stopped, and so is any relaxation at 180 minutes.", "Fixed settings of DFT's correction of a hop: it takes up to 10 quasi-Newton steps, which start from the potential's force constants and move no atom over 0.2 Å. They end once the next is predicted to change the energy by under 0.02 eV, or 0.06 after the last that is allowed, and that change is added. A saddle whose first forces reach 0.15 eV/Å (rms) is also tested by a step off it, if any step is left. HSE06 takes its own such steps after the semilocal functional's, from that one's geometry and force constants wherever it has settled the cell.", "The remaining notes are on the crystal's structure and ground state.", "The gap in r²SCAN is typically 20 to 30% too narrow, by our tests."], "caution": "Some of these results are doubtful; see the notes after them.", "structure": {"cell": {"a": 11.452}, "sites": [["Cd", "4a", 0, 0, 0], ["Zn", "4b", 0.5, 0.5, 0.5], ["Zn", "24g", 0.0007, 0.25, 0.25], ["Se", "16e", 0.3749, 0.3749, 0.3749], ["Se", "16e", 0.8692, 0.8692, 0.8692]], "relaxed_in": "r²SCAN", "starting_structure": "an ordered model of a disordered alloy, made by putting other elements into a structure from the Materials Project or the Crystallography Open Database and relaxing it with the learned potential PET-OMat"}, "values": {"barrier_eV": 0.08, "path_crosses_the_crystal": "along ⟨110⟩, or along a like direction in a separate row", "hops_calculated_in_DFT": [{"between": "form B and form B", "atoms_move_by_Å": [1.9, 1.22, 1.22], "saddle_above_the_lowest_form_eV": 0.06}, {"between": "form B and form B", "atoms_move_by_Å": [1.94, 1.25, 1.25], "saddle_above_the_lowest_form_eV": 0.08}, {"between": "form A and form B", "atoms_move_by_Å": [1.72, 0.78], "saddle_above_the_lowest_form_eV": 0.19}, {"between": "form A and form A", "atoms_move_by_Å": [2.69, 1.22, 1.22], "saddle_above_the_lowest_form_eV": 0.36}, {"between": "form A and form A", "atoms_move_by_Å": [2.68, 1.22, 1.22], "saddle_above_the_lowest_form_eV": 0.36}], "energy_above_the_lowest_form_eV": {"form A": 0.0, "form B": 0.01}, "neighbours_of_the_atom_that_moves_farthest": {"at_the_limiting_saddle": "1 Zn at 2.29 Å and 2 Se at 2.57 Å", "nearest_other_atom_there": "Zn at 3.24 Å", "nearest_Zn_there_had_they_not_moved": "1.59 Å"}, "size_correction_in_the_barrier_eV": 0.01, "by_the_learned_potential_alone": {"barrier_eV": 0.2, "energies_along_the_limiting_hop_without_size_correction_eV": [0.03, 0.08, 0.16, 0.2, 0.16, 0.1, 0.03], "limiting_hop_bows_by_Å": 0.2}}, "ground_state": {"method": "r²SCAN", "program": "dft", "energy_above_hull_meV_per_atom": 12, "magnetic_order": "none"}, "notes_on_the_results": {"notes": ["As the potential relaxes it, without DFT, the interstitial can rest in several forms. Form A is a pair of Se atoms 2.35 Å apart, in place of one on a site of Se1. Form B, which is 0.03 eV higher, is a pair of Se atoms 2.34 Å apart, in place of one on a site of Se1. Form C, which is 0.16 eV higher, is a pair of Se atoms 2.40 Å apart, in place of one on a site of Se2. Form D, which is 0.55 eV higher, is a pair of Se atoms 2.38 Å apart, in place of one on a site of Se2.", "For comparison, r²SCAN by the DFT code puts the limiting saddle 0.04 eV above the same form of the interstitial, with the same correction for the cell's size, where HSE06 has 0.08. The semilocal functional's forces were already small for the interstitial, which it left as the potential had relaxed it.", "The interstitial and the saddle were both started with a spin, and ended with none.", "On the interstitial as the potential had relaxed it, HSE06 found forces of 0.08 eV/Å (rms), and took 1 step, which moved atoms by up to 0.05 Å. On the saddle as r²SCAN had relaxed it, HSE06 found forces of 0.05 eV/Å (rms), so small that the gain from relaxing was only estimated.", "HSE06's barrier was sought only for the easiest path. In the semilocal functional, the easiest path takes 0.04 eV, and joining hops into one network in all three directions takes 0.15 eV, by a calculation that rests partly on structures which only the potential relaxed.", "In the supercell the potential has 0.19 eV for the saddle that limits its own easiest path, and on the same structures, with no atom moved, a second potential, PET-OMat, has 0.08 eV.", "The search follows a limited number of forms and hops, and can miss a lower path. Of 40 candidate hops, 9 were followed to a saddle, and 1 of those proved to be several hops in a row."]}, "run_times": {"this_property": ["HSE06 single point (16 atoms, 16 k-points): 23 s on 16 vCPUs (AMD EPYC).", "HSE06 single point, 10 runs (65 atoms, 1 k-point, spin-polarised): 1.8 to 4.1 min each on 32 vCPUs, summing to 23 min.", "r²SCAN single point (16 atoms, 16 k-points): 8 s on 4 vCPUs (AMD EPYC).", "r²SCAN single point, 11 runs (65 atoms, 1 k-point, spin-polarised): 19 to 30 s each on 16 vCPUs (AMD EPYC), summing to 4.3 min.", "The learned potential PET-MAD, relaxations and nudged elastic bands for an interstitial's hops (65 atoms, at least 9 paths, minima and saddles relaxed again with 257 atoms): 5.2 min on 16 vCPUs (AMD EPYC).", "The learned potential PET-MAD, finite-difference Hessian to precondition DFT's steps, 7 runs (65 atoms): 36 to 91 s each on 4 vCPUs, summing to 6.1 min.", "Together these used 15 vCPU-hours."]}}